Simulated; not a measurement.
{"defect": "one of the stack's own Si–Si bonds", "passivant": "F", "place": "0.7 Å into the Si₀.₅Ge₀.₅ from interface 2, relaxed Si₀.₅Ge₀.₅(001) under SiO₂", "stack": "SiO₂ on relaxed Si₀.₅Ge₀.₅(001)", "series": ["the passivants of one bond (at Si2–Si7, one of the stack's own Si–Si bonds) in a stack of SiO₂ on relaxed Si₀.₅Ge₀.₅(001), by the passivant"], "model": "The clean cell has 212 atoms and is 11.1 × 11.1 Å in the plane. It repeats 18 Å of Si₀.₅Ge₀.₅ and 12 Å of amorphous SiO₂, with no vacuum. In the plane the Si₀.₅Ge₀.₅ has r²SCAN's lattice constant (a = 5.550 Å). The alloy is ordered, but its atoms that bond to the film's anions are all Si, and those that bear H are Ge. Its band edges are those of a 16-atom cell, which in r²SCAN lay within 0.06 eV (about 10% of the gap) of the mean of six random 64-atom ones. The film is one small, fully bonded network of about 2.2 g/cm³, which stands in for the glass. The channel's atoms with one, two and three bonds to O number 5, 2 and 1 at interface 1, and 4, 3 and 2 at interface 2. The cell is one of 48 networks that were annealed by switching bonds under a model of springs, with four H atoms on chosen sorts of site. The learned potential PET-MAD relaxed the lowest, and r²SCAN chose among eight for a low energy, a clean gap, a small field in the channel and a usual density. The cell was aged until 47 anneals and pushes with PET-MAD proposed nothing that r²SCAN put 0.01 eV lower. r²SCAN then relaxed its atoms and its period. A real interface has many local structures, and this is only one.", "method": "Plane-wave PAW DFT in our DFT code, with waves that fade out about a cutoff of 510 eV and end at 561, the one k-point (¼, ¼, ¼) and 0.01 eV of Gaussian smearing. The meta-GGA r²SCAN and the screened hybrid HSE06 each relaxed all the atoms, at a fixed lattice. The learned potential PET-MAD, which knows no charge, relaxed 44 starts of the bare defect and 50 with the passivant, and proposed their forms. Rough neutral single points, and then the relaxed states' orbitals, suggested which charges could be stable with the Fermi level between about -1.6 and 2.5 eV on HSE06's scale below. No charge past ±4 was tried, nor past ±2 in a cell that differs from the clean one only by an O atom or an added H. r²SCAN relaxed the likeliest forms, and any that were built by rule, with the charge +2, +1 or 0 when bare and +3, +2, +1, 0 or −1 with the passivant. In each charge that the bare defect or the passivated one held, it also relaxed any new form among the lowest two that another learned potential found from those forms and 32 or more distortions. For the bare and the passivated defect that search had two rounds, whose starts and forms are counted together, repeats included. The second had more and other distortions, and handed up to twice as many forms to r²SCAN. HSE06 relaxed the lowest of them, and further starts. Each charge's lowest state was then solved again with a free spin and a search for lower electronic states. A charge counts only if it stays at the defect, and its periodic images are removed by this study's own solution of Komsa and Pasquarello's model for layered dielectrics. The single points are only of the charges that HSE06 holds. So small a cell can't show a shallow level. A layer's band edges are calculated apart, in the same functional on a k-mesh, and lined up by the potential at its inner atoms. They are the bulk material's, and lack a thin layer's confinement, though a monolayer's are those of the lone sheet. A crystal's have r²SCAN's shift from spin–orbit coupling, which nothing else has, and a glass's lie in the tails of its bands. No energy has vibrations or temperature.", "known_errors": "Against 10 measured activation energies of H₂'s reaction with dangling bonds and of the H's loss, with zero-point terms, HSE06 was 0.35 eV off on average (16% of their size). That missed our marks, but beat predicting no change between like cases. The others' mean misses were: HISS 0.36 eV (17%), r²SCAN 0.39 eV (18%). At the Si and Ge of a channel, its barriers counted from H₂ in the gas were on average 0.33 eV too low (21%), and its energies to free an H atom 0.48 eV too high (18%). Some of the measured barriers count from H₂ dissolved in the oxide, which could move that first error by 0.1 eV (6%) either way. Those are all in Si, SiGe, SiC or SiO₂, and no other material's, passivant's or step's energy was checked. r²SCAN's anharmonic X–H stretches were on average 2.6% from 12 measured ones, some of them on free surfaces. That failed our check, as it did no better between like cases than predicting no change. Against 10 measured levels of dangling bonds at Si and SiC under SiO₂, HSE06 was 0.58 eV off on average (28% of the gap). That failed our check, as it did no better between like cases than predicting no change. On Si its +1/0 levels were on average 0.31 eV too low (28%), and its 0/−1 levels 0.13 eV too high (12%). On SiC those of a C adatom over a second-layer C, which may not be the measured centre, were 2.01 eV too high (62%). Against 46 measured levels of main-group defects in bulk crystals, placed in the middle of such stacks' channels, HSE06 gave a value for 43, and was 0.13 eV off on average (7% of the gap). That missed our marks, but beat predicting no change between like cases. Against 24 measured levels of transition metals placed likewise, HSE06 was 0.18 eV off on average (13% of the gap). That passed our check. Against 9 measured levels in insulators, which are less surely assigned, HSE06 gave a value for 7, and was 0.54 eV off on average (8% of the insulator's calculated gap), mostly too low. That missed our marks, but beat predicting no change between like cases. Against 36 measured valence offsets at insulators, HSE06 was 0.73 eV off on average (36% of their size), mostly too low. That missed our marks, but beat predicting no change between like cases. HSE06's isotropic hyperfine couplings were a median of 22% from 9 measured ones. That missed our marks, but beat predicting no change between like cases. This stack's HSE06 barrier for electrons from Si₀.₅Ge₀.₅ into amorphous SiO₂, as a mean over its interfaces, is 0.82 eV (27%) under one laboratory's measurement. A 4×4 k-mesh moved r²SCAN's formation energies of seven defects by up to 0.03 eV (about 1%) in a stack on Si that is 12 Å wide, and a Si vacancy's by 0.18 eV (about 5%) in one of 11 Å. The search for forms had one round unless the method says two, and it can miss a lower one, above all in a glass. After one round, a harder search put some charge over 0.1 eV lower in r²SCAN in 18 of 70 random defects, by 0.55 eV on average (19% of those formation energies) and up to 1.3. After two, a third round did so in 8 of 50 others, by 0.47 eV on average (23% of those formation energies) and up to 1.0. A state with fewer than two unpaired electrons had our DFT code's light search for lower electronic states, and its standard one lowered none of 180 such states. In 139 defects, VASP's r²SCAN levels on the same structures differed by 0.02 eV on average (0.8% of the first layer's HSE06 gap). In 73 cases drawn at random, a wider search from another seed found a passivated form over 0.1 eV lower in r²SCAN for 21, by up to 3.44 eV (74% of its binding energy). In 69 cases, VASP's r²SCAN binding energy on the same structures differed by 0.03 eV on average (0.5%).", "notes": ["In HSE06's charge −1 the passivant has left the defect's own atoms, and bonds to Si12.", "The lone interstitial: In HSE06's charge +1 it brings the new bonds Si53–F213 and Si62–F213. In HSE06's charge −1 it brings the new bond Si53–F213.", "Bare: Other charges were tried only in r²SCAN, which gave none that HSE06 took up. This cell can't show a shallow level."], "conventions": "Edges, levels and orbitals count from each functional's own valence edge of Si₀.₅Ge₀.₅, where that layer comes nearest to the bare defect, though a lone interstitial inside that layer counts from the edge at its own place. A built-in field makes that edge vary with depth, which moves any energy that changes the charge. A binding energy is what it takes to remove the passivant, and a reaction energy is negative where passivation gives energy off. An energy at an edge or at mid-gap has the Fermi level there in Si₀.₅Ge₀.₅, and each defect in its lowest held charge. Atoms keep their numbers in the clean stack, added ones follow those, and z runs across the layers. Each near atom is at its periodic image nearest the defect, so a bond may cross the cell's edge. An IAO charge is an atom's charge in our DFT code's intrinsic atomic orbitals.", "band_edges_eV": {"HSE06": {"Si₀.₅Ge₀.₅": {"valence": 0.0, "conduction": 0.93}, "amorphous SiO₂": {"valence": -4.26, "conduction": 3.21}}, "HISS": {"Si₀.₅Ge₀.₅": {"valence": 0.0, "conduction": 1.18}, "amorphous SiO₂": {"valence": -4.79, "conduction": 3.76}}, "TASK": {"Si₀.₅Ge₀.₅": {"valence": 0.0, "conduction": 0.9}, "amorphous SiO₂": {"valence": -4.02, "conduction": 4.48}}, "r²SCAN": {"Si₀.₅Ge₀.₅": {"valence": 0.0, "conduction": 0.6}, "amorphous SiO₂": {"valence": -3.64, "conduction": 2.73}}, "G₀W₀ from HSE06, in the bulk crystal, on HSE06's scale, with no like correction to the defect's levels": {"known_error": "G₀W₀'s edges aren't shown to be better than the hybrids'. It has no vertex terms or vibrations, its gap of Si is 1.41 eV, or 26% over the 1.12 measured at room temperature, and a start from r²SCAN made seven crystals' gaps 6 to 15% narrower.", "Si₀.₅Ge₀.₅": {"valence": -0.55, "conduction": 0.62}}}, "binding_energy_eV": {"against a free F atom": {"with both in charge 0": {"HSE06": 3.45, "HISS": 3.58, "r²SCAN": 3.81}, "at the valence edge": {"HSE06": 3.95, "HISS": 4.28, "r²SCAN": 3.99}, "at mid-gap": {"HSE06": 3.64, "HISS": 3.69, "r²SCAN": 3.99}, "at the conduction edge": {"HSE06": 4.1, "HISS": 4.15, "r²SCAN": 4.29}}, "against interstitial F, as found at one place 8.8 Å into the Si₀.₅Ge₀.₅": {"at the valence edge, where HSE06 gives that the charge +1": {"HSE06": 0.85, "r²SCAN": 0.87}, "at mid-gap, where HSE06 gives that the charge +1": {"HSE06": 1.0, "r²SCAN": 1.08}, "at the conduction edge, where HSE06 gives that the charge −1": {"HSE06": 1.04, "r²SCAN": 1.08}}}, "reaction_energy_at_mid-gap_eV": {"exchanging atoms with F₂ molecules": {"HSE06": -2.86, "HISS": -3.04, "r²SCAN": -3.13}, "from HF, giving off 1/2 H₂": {"HSE06": 0.04, "HISS": 0.0, "r²SCAN": -0.32}}, "effect on the gap of Si₀.₅Ge₀.₅": {"bare, it is neutral across the gap; with the passivant, it has a deep level in the gap": ["HSE06", "HISS", "TASK", "r²SCAN"]}, "lowest_held_charges_as_the_Fermi_level_rises_through_that_gap": {"bare": {"HSE06": ["0"], "HISS": ["0"], "TASK": ["0"], "r²SCAN": ["0"]}, "passivated": {"HSE06": ["+1", "−1"], "HISS": ["+1", "−1"], "TASK": ["+1", "−1"], "r²SCAN": ["+1", "−1"]}}, "charge_transition_levels_eV": {"bare": "No deep level was found.", "passivated": {"+1/0, which are never the lowest together in HSE06": {"HSE06": 0.5, "HISS": 0.7, "TASK": 0.18, "r²SCAN": 0.18}, "+1/−1": {"HSE06": 0.39, "HISS": 0.65, "TASK": 0.18, "r²SCAN": 0.15}, "0/−1, which are never the lowest together in HSE06": {"HSE06": 0.27, "HISS": 0.61, "TASK": 0.18, "r²SCAN": 0.12}}}, "agreement_of_the_functionals": {"spread_of_the_binding_energy_at_mid-gap": "0.35 eV, or 10% of HSE06's binding energy", "all_give_the_reaction_with_the_elements_one_sign": true}, "bare_at_mid-gap_in_HSE06": [{"charge": "0", "net_spin_moment_mu_B": 0, "atoms": [{"atom": "Si2", "bonds_angstrom": {"O168": 1.658, "Si12": 2.384, "Ge13": 2.402, "Si7": 2.441}, "bond_angles_degrees": [99.6, 109.8, 110.7, 110.9, 111.4, 113.6], "iao_charge": 0.56, "iao_charge_in_the_clean_stack": 0.56}, {"atom": "Si7", "bonds_angstrom": {"O180": 1.681, "Si16": 2.325, "Si15": 2.349, "Si2": 2.441}, "bond_angles_degrees": [100.5, 105.7, 106.1, 107.1, 111.7, 125.4], "iao_charge": 0.49, "iao_charge_in_the_clean_stack": 0.49}], "distances_across_the_defect_angstrom": {"Si2–Si7": 2.44}, "largest_move_of_a_host_atom_angstrom": {"within 5 Å": 0.0, "beyond": 0.0}, "included_correction_for_periodic_images_eV": 0.0}], "passivated_in_HSE06": [{"charge": "+1", "net_spin_moment_mu_B": 0, "atoms": [{"atom": "F213", "bonds_angstrom": {"Si2": 1.777, "Si7": 1.797}, "bond_angles_degrees": [160.8], "iao_charge": -0.47}, {"atom": "Si2", "bonds_angstrom": {"O168": 1.618, "F213": 1.777, "Si12": 2.364, "Ge13": 2.389}, "bond_angles_degrees": [95.5, 96.1, 97.6, 117.2, 118.5, 120.6], "iao_charge": 1.01, "iao_charge_in_the_clean_stack": 0.56}, {"atom": "Si7", "bonds_angstrom": {"O180": 1.635, "F213": 1.797, "Si16": 2.277, "Si15": 2.353}, "bond_angles_degrees": [89.8, 93.5, 109.5, 109.9, 112.9, 133.3], "iao_charge": 0.96, "iao_charge_in_the_clean_stack": 0.49}], "distances_across_the_defect_angstrom": {"Si2–Si7": 3.52}, "new_bonds_angstrom": {"Si2–F213": 1.78, "Si7–F213": 1.8}, "broken_bonds_angstrom": {"Si2–Si7": 3.52}, "largest_move_of_a_host_atom_angstrom": {"within 5 Å": 0.57, "beyond": 0.12}, "included_correction_for_periodic_images_eV": 0.06}, {"charge": "0", "net_spin_moment_mu_B": 1, "atoms": [{"atom": "F213", "bonds_angstrom": {"Si2": 1.623}, "iao_charge": -0.55}, {"atom": "Si2", "bonds_angstrom": {"F213": 1.623, "O168": 1.635, "Si12": 2.359, "Ge13": 2.399}, "bond_angles_degrees": [96.6, 100.0, 103.5, 113.9, 115.7, 121.6], "iao_charge": 1.1, "iao_charge_in_the_clean_stack": 0.56}, {"atom": "Si7", "bonds_angstrom": {"O180": 1.66, "Si16": 2.277, "Si15": 2.348}, "bond_angles_degrees": [103.9, 112.6, 129.1], "iao_charge": 0.56, "iao_charge_in_the_clean_stack": 0.49}], "distances_across_the_defect_angstrom": {"Si2–Si7": 4.13}, "new_bonds_angstrom": {"Si2–F213": 1.62}, "broken_bonds_angstrom": {"Si2–Si7": 4.13}, "largest_move_of_a_host_atom_angstrom": {"within 5 Å": 1.25, "beyond": 0.13}, "hirshfeld_spins": {"Si7": 0.49, "Si15": 0.1}, "hyperfine_couplings_MHz": [{"atom": "Si7", "isotope": "Si-29", "isotropic": -433.5, "principal_values": [-548.4, -378.6, -373.6]}, {"atom": "F213", "isotope": "F-19", "isotropic": 135.6, "principal_values": [122.1, 123.6, 161.2]}, {"atom": "Si15", "isotope": "Si-29", "isotropic": -97.4, "principal_values": [-117.0, -90.9, -84.2]}, {"atom": "O180", "isotope": "O-17", "isotropic": -41.8, "principal_values": [-56.3, -34.8, -34.3]}], "localised_orbitals": [{"eV": -0.35, "spin": "up", "filling": 1.0, "share_on_the_near_atoms": 0.63, "largest_shares": {"Si7": 0.32, "Si15": 0.08, "Ge20": 0.05}}], "included_correction_for_periodic_images_eV": 0.0}, {"charge": "−1", "net_spin_moment_mu_B": 0, "atoms": [{"atom": "F213", "bonds_angstrom": {"Si12": 1.696}, "iao_charge": -0.6}, {"atom": "Si2", "bonds_angstrom": {"O168": 1.665, "Si12": 2.369, "Ge13": 2.401, "Si7": 2.415}, "bond_angles_degrees": [101.0, 107.9, 107.9, 109.1, 111.0, 119.3], "iao_charge": 0.51, "iao_charge_in_the_clean_stack": 0.56}, {"atom": "Si7", "bonds_angstrom": {"O180": 1.688, "Si16": 2.322, "Si15": 2.355, "Si2": 2.415}, "bond_angles_degrees": [101.5, 104.4, 106.3, 106.4, 110.9, 126.9], "iao_charge": 0.48, "iao_charge_in_the_clean_stack": 0.49}], "distances_across_the_defect_angstrom": {"Si2–Si7": 2.41}, "new_bonds_angstrom": {"Si12–F213": 1.7}, "largest_move_of_a_host_atom_angstrom": {"within 5 Å": 0.43, "beyond": 0.21}, "included_correction_for_periodic_images_eV": 0.03, "near_atoms_angstrom": {"Si7": [0.87, 0.49, 0.14], "Si2": [-1.01, -1.02, 0.08], "O180": [1.63, 0.36, -1.36], "O168": [-1.26, -1.52, -1.48], "Si15": [0.02, 2.45, 1.13], "Si16": [2.43, -0.18, 1.72], "Si126": [2.2, -1.01, -2.05], "Ge13": [-0.13, -2.88, 1.32], "Si12": [-3.09, -0.32, 0.96], "Si138": [-0.6, -1.3, -2.93], "Ge20": [-1.69, 1.24, 2.5], "O111": [-0.41, 3.35, -0.19], "O161": [0.97, -1.69, -2.85], "O194": [-0.86, 0.24, -3.36], "O157": [2.78, -1.98, -0.88], "Si6": [3.78, -1.33, 0.27], "F213": [-3.84, -1.36, -0.14], "O163": [4.59, -0.17, -0.51], "Ge24": [3.95, 1.35, 2.77], "O172": [4.42, 1.7, -2.34], "O207": [3.49, 3.84, -1.14]}}], "higher_forms_with_the_passivant": {"charge +1": {"r²SCAN": [{"eV_higher": 0.29, "net_spin_moment_mu_B": 0, "new_bonds_angstrom": {"Si7–F213": 1.73, "Si15–F213": 1.85}, "broken_bonds_angstrom": {"Si7–Si15": 3.13}}, {"eV_higher": 0.5, "net_spin_moment_mu_B": 0, "new_bonds_angstrom": {"Si7–F213": 1.61}, "broken_bonds_angstrom": {"Si2–Si7": 4.14}}, {"eV_higher": 0.57, "net_spin_moment_mu_B": 0, "new_bonds_angstrom": {"Si2–F213": 1.61}, "broken_bonds_angstrom": {"Si2–Si7": 4.09}}]}, "charge 0": {"r²SCAN": [{"eV_higher": 0.04, "net_spin_moment_mu_B": 1, "new_bonds_angstrom": {"Si7–F213": 1.62}, "broken_bonds_angstrom": {"Si2–Si7": 3.65}}, {"eV_higher": 0.16, "net_spin_moment_mu_B": 1, "new_bonds_angstrom": {"Si7–F213": 1.63}, "broken_bonds_angstrom": {"Si2–Si7": 4.13}}]}, "charge −1": {"HSE06": [{"eV_higher": 0.05, "net_spin_moment_mu_B": 0, "new_bonds_angstrom": {"Si2–F213": 1.68}, "broken_bonds_angstrom": {"Si2–Si7": 2.84}}], "r²SCAN": [{"eV_higher": 0.05, "net_spin_moment_mu_B": 0, "new_bonds_angstrom": {"Si2–F213": 1.68}, "broken_bonds_angstrom": {"Si2–Si7": 2.86}}, {"eV_higher": 0.1, "net_spin_moment_mu_B": 0, "new_bonds_angstrom": {"Si7–F213": 1.69}}, {"eV_higher": 0.43, "net_spin_moment_mu_B": 0, "new_bonds_angstrom": {"Si2–F213": 1.62}, "broken_bonds_angstrom": {"Si2–Si7": 4.46}}, {"eV_higher": 0.61, "net_spin_moment_mu_B": 0, "new_bonds_angstrom": {"Si7–F213": 1.62}, "broken_bonds_angstrom": {"Si2–Si7": 4.47}}]}}, "charges_tried_and_not_held_with_the_passivant": {"r²SCAN": {"+3": "a hole lay in the stack's own filled states, wholly or in part", "+2": "a hole lay in the stack's own filled states, wholly or in part"}}, "run_times": ["r²SCAN relaxation in our DFT code, 36 runs (212 to 213 atoms): 49 to 928 s each on 16 vCPUs (AMD EPYC, AMD EPYC 9755, AMD EPYC 9R45, Intel Xeon, Intel Xeon 6975P-C).", "search of the defect's forms with the learned potential PET-MAD, 6 runs (212 to 213 atoms): 207 to 356 s each on 16 vCPUs (AMD EPYC, Intel Xeon).", "r²SCAN single point with a search for lower states in our DFT code, 5 runs (212 to 213 atoms): 140 to 383 s each on 16 vCPUs (AMD EPYC, Intel Xeon).", "r²SCAN rough single points on the proposed forms in our DFT code, 11 runs (212 to 213 atoms): 27 to 260 s each on 16 vCPUs (AMD EPYC 9755, Intel Xeon, Intel Xeon 6975P-C, Intel Xeon Platinum 8259CL).", "relaxations with a learned potential, and not DFT, 14 runs (212 to 213 atoms): 2 to 13 s each on one shared H100.", "HSE06 relaxation in our DFT code, 7 runs (212 to 213 atoms): 252 to 2,204 s each on 16 vCPUs (AMD EPYC, Intel Xeon).", "HSE06 single point with a search for lower states in our DFT code, 5 runs (212 to 213 atoms): 34 to 38 s each on one H100.", "HSE06 single point with a search for lower states in our DFT code, 3 runs (212 to 213 atoms): 656 to 1,132 s each on 32 vCPUs (AMD EPYC 9755, Intel Xeon).", "HISS single point with a search for lower states in our DFT code (212 atoms): 631 s on 32 vCPUs (AMD EPYC).", "HISS single point with a search for lower states in our DFT code (212 atoms): 56 s on one H200.", "TASK single point with a search for lower states in our DFT code, 2 runs (212 atoms): 108 to 552 s each on 16 vCPUs (AMD EPYC, Intel Xeon).", "r²SCAN relaxation in our DFT code, 27 runs (213 atoms): 11 to 24 s each on one H100.", "r²SCAN single point with a search for lower states in our DFT code, 4 runs (213 atoms): 12 to 14 s each on one H100.", "HSE06 relaxation in our DFT code, 4 runs (213 atoms): 15 to 22 s each on one H100.", "HISS single point with a search for lower states in our DFT code, 3 runs (213 atoms): 48 to 49 s each on one H100.", "TASK single point with a search for lower states in our DFT code, 3 runs (213 atoms): 12 to 14 s each on one H100."]}